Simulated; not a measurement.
{"formula": "Ca2TiTaO6", "space_group": "P2_1/m", "property": "orbital make-up of the electronic states", "method": {"name": "r²SCAN+U (U = 1.4 eV on Ti), with Löwdin's projections of the states", "program": "our DFT code", "known_error": "In our tests on eleven compounds of Cr to Ni, VASP's U, which acts on other orbitals than our DFT code's, gave the d states 1 to 9 points more of the valence edge, in one made the lowest empty state another band's, and moved the d states' centre up by up to 0.4 eV and the anion's p down by up to 0.6 in the five where those were compared, while another choice of orbitals often changes a share by 10 to 60% of itself."}, "notes": ["Our DFT code projects the states on free atoms' orbitals, made orthogonal by Löwdin's method, and our own script averages over energy, so counts and shares are approximate.", "A shell's centre is the mean energy of the middle 80% of its filled states, over all its element's atoms, and its marks are the means around their 10% and 90% points. Its count includes its share of the bonds, so a formally empty shell has one too.", "What a shell has below the lowest energy that is counted, as in the 2s bands of N, O and F, is left out, so its count can be short.", "Energies are from the valence-band top, and states are counted down to −12 eV. A shell may have gaps between its marks, so its centre is a mean and needn't be a level. Weight in a distant band can pull a mark far out, and the centre too.", "The U lowers the filled states of the shell that it acts on and raises the empty ones, so these figures depend on its size.", "The shares of the highest filled and the lowest empty state are means over any states that are degenerate with them. Those within 0.3 eV can differ, since a flatter band nearby can outweigh that state.", "The rest of the states lies in shells that aren't named, such as most elements' outer s, or in no orbital, as between the atoms. Most metals' empty p shells aren't projected on, so their neighbours' counts and shares take in part of that weight.", "The empty d shell of Ca is projected on for the shares, and not for the counts.", "The d shell of Ca is wide enough to take in part of the neighbours' states, so its weight in the filled states can be too high.", "These states are calculated without spin–orbit coupling, which would split Ta 5d.", "The remaining notes are on the crystal's structure and ground state.", "r²SCAN+U can choose the wrong magnetic order, or give one to a crystal that really has none.", "A U can give moments to a compound with one d electron that really has none, as it does the metal SrVO₃, and VO₂, whose ions really pair."], "caution": "The crystal's structure or ground state is in some doubt; see the notes after the results.", "values": {"filled_shells": {"Ti 3d": {"electrons_per_atom": 2.1, "centre_eV": -3.38, "lower_mark_eV": -6.4, "upper_mark_eV": -0.1}, "Ta 5d": {"electrons_per_atom": 2.4, "centre_eV": -6.5, "lower_mark_eV": -7.5, "upper_mark_eV": -4.5}, "O 2p": {"electrons_per_atom": 5.1, "centre_eV": -4.86, "lower_mark_eV": -6.9, "upper_mark_eV": -3.4}}, "shares_within_0.3_eV_of_the_valence_band_top_percent": {"Ti 3d": 77, "O 2p": 15, "Ta 5d": 5, "Ca 3d": 1, "the rest": 1}, "shares_within_0.3_eV_of_the_conduction_band_bottom_percent": {"Ti 3d": 50, "Ta 5d": 40, "O 2p": 6, "Ca 3d": 3, "the rest": 1}, "shares_of_the_highest_filled_state_percent": {"Ti 3d": 80, "O 2p": 17, "Ca 3d": 1, "the rest": 2}, "shares_of_the_lowest_empty_state_percent": {"Ti 3d": 51, "Ta 5d": 42, "Ca 3d": 4, "O 2p": 3, "the rest": 1}}, "structure": {"cell": {"a": 5.478, "b": 7.697, "c": 5.656, "beta": 90.24}, "sites": [["Ca", "2e", 0.0143, 0.25, 0.4382], ["Ca", "2e", 0.4858, 0.25, 0.9547], ["Ti", "2a", 0, 0, 0], ["Ta", "2d", 0.5, 0, 0.5], ["O", "2e", 0.5974, 0.25, 0.5297], ["O", "2e", 0.9083, 0.25, 0.0253], ["O", "4f", 0.2117, 0.0489, 0.6964], ["O", "4f", 0.3058, 0.0507, 0.2136]], "relaxed_in": "r²SCAN+U (U = 1.4 eV on Ti)", "starting_structure": "a calculated one from the Materials Project"}, "ground_state": {"method": "r²SCAN+U", "program": "our DFT code", "energy_above_hull_meV_per_atom": 0, "magnetic_order": "antiferromagnetic"}, "notes_on_the_results": {"notes": ["The remaining notes are on the crystal's structure and ground state.", "The electrons with a U may settle in several states, and this is the lowest that a search found in this cell."]}, "run_times": {"this_property": ["Our DFT code, r²SCAN+U single point with density of states, 2 runs (40 atoms, 4×4×4 k-mesh, 392-point k-mesh for the density of states, spin-polarised): 4.5 to 4.9 min each on 16 vCPUs (AMD EPYC).", "Of these, the runs added for the analysis of the shells (methods run: r²SCAN+U) used 79 vCPU-minutes.", "Of these, the runs added for the analysis of the band edges (methods run: r²SCAN+U) used 72 vCPU-minutes.", "A calculation may also rest on runs that weren't added for it."]}}